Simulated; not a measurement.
{"material": "amorphous Y₈₃Si₁₇ oxide", "nominal_atomic_percent": {"O": 61.32, "Si": 6.58, "Y": 32.11}, "how_its_cells_were_made": "The learned potential PET-MAD-S 1.6 cooled 6 melts of about 100 atoms (starting temperature 3600 to 4200 K) at 80 to 240 K/ps, with its pressure corrected to DFT's, to 45% of their starting temperature, and then to 300 K in a few ps. VASP, in r²SCAN+rVV10 without spin, then relaxed each glass's atoms and volume at 0 K. Springs kept the hot anions from pairing. So fast a quench leaves more disorder than a real glass has, and the composition may really crystallise or unmix.", "cells": 6, "density": {"method": "The volume that VASP's r²SCAN+rVV10 gave after the learned potential's quench.", "known_error": "It was 4% from the measured density (root mean square) in 45 oxide glasses and dense films.", "g_per_cm3": 4.75}, "thermal_conductivity": {"method": "Calculated by the harmonic theory of Allen and Feldman, in r²SCAN+rVV10 without spin, by our plane-wave PAW DFT code. That relaxed each cell's atoms again at its volume, to 0.003 eV/Å, and found its force constants by perturbation theory, at 500 eV and Γ. They were interpolated to 4×4×4 wavevectors, with the long-ranged forces of the Born charges. A mode's diffusivity sums its couplings to the others by the heat flux, and we gave that sum's delta function a Gaussian's standard deviation of 1 to 1.1 meV, which is four spacings of the lower half of the modes. The modes have Bose–Einstein statistics, and the structure is frozen at every temperature. Anharmonicity, the long free paths of sound waves, any electrons' heat and a film's interfaces are left out.", "known_error": "It usually reads low, and it failed its check on films. For about 55 bulk oxide glasses at room temperature, it gave a median 0.8 of the measured value, and 0.65 to 1.1 for eight in ten. About a quarter of those were measured as diffusivities, which we multiplied by our own heat capacities. For 19 oxide and nitride films the median was 0.8 too, but that range was 0.5 to 1.6, and it predicted the changes between one laboratory's films no better than assuming none. In–Zn and In–Ga–Zn oxides read 0.45 to 0.75, and no oxide of Hf or Zr could be checked. Other temperatures are nearly unchecked, and the cold values can be much lower still, as Si₃N₄'s was at 100 K.", "numerical_tests": "In tests on three to fourteen oxide cells each, other k-points, a higher cutoff or HSE06 moved the value at 300 K by under 2%. Twice the atoms moved Al₂O₃'s by 2%, and SiO₂'s by −1 ± 8%. VASP's force constants, with our own sum, agreed within 3% in two cells.", "cautions": ["Some of these results are doubtful; see the notes after them."], "at_300_k_w_per_m_k": 0.856, "its_standard_error_over_the_cells": 0.01, "by_cell_at_300_k_w_per_m_k": {"1": 0.84, "2": 0.866, "3": 0.827, "4": 0.9, "5": 0.875, "6": 0.825}, "thermal_diffusivity_at_300_k_mm2_per_s": 0.38, "by_temperature_w_per_m_k": {"100 K": 0.47, "150 K": 0.632, "200 K": 0.738, "250 K": 0.808, "300 K": 0.856, "400 K": 0.913, "500 K": 0.943, "600 K": 0.962}, "notes_on_the_results": {"cautions": ["In cell 6, the Bragg reflections are near or over our limit for a glass, so there may be some crystalline order.", "In cell 3, some interpolated modes away from Γ are imaginary, and are left out."]}}, "minimum_thermal_conductivity": {"method": "Cahill and Pohl's formula, for comparison, with the speeds of sound from Voigt's averages of VASP's r²SCAN+rVV10 elastic constants. For those a learned potential proposed how the ions follow a strain.", "known_error": "For about 75 oxides and nitrides, the value at 300 K was a median 1.0 times the measured one, and 0.7 to 1.6 for eight in ten. Such cells' Young's moduli average about a fifth under the measured ones, so the speeds are probably a tenth low.", "longitudinal_and_transverse_speeds_km_per_s": [5.67, 2.91], "at_300_k_w_per_m_k": 0.96, "at_high_temperature_w_per_m_k": 1.1}, "thermodynamics": {"method": "Our harmonic sums over the same r²SCAN+rVV10 modes of our DFT code, at constant volume.", "known_error": "They weren't checked against measurements. They leave out anharmonicity, expansion, the glass transition and the configurational entropy.", "heat_capacity_j_per_g_k": {"100 K": 0.201, "150 K": 0.305, "200 K": 0.381, "250 K": 0.435, "300 K": 0.474, "400 K": 0.525, "500 K": 0.554, "600 K": 0.572}, "vibrational_entropy_at_300_k_j_per_k_and_mole_of_atoms": 20.3, "zero_point_energy_mev_per_atom": 67.2}, "vibrations": {"method": "Our sums over the same harmonic r²SCAN+rVV10 modes and Allen–Feldman diffusivities of our DFT code, with the cells pooled. A participation ratio is 1 where all atoms share a mode's energy equally.", "known_error": "They weren't checked against measurements. In four cells of various glasses, VASP's wavenumbers agreed within about 5 cm⁻¹ (root mean square). So small a cell describes the lowest band poorly, and overstates a localised mode's participation ratio.", "columns": ["per cent of the modes", "their mean diffusivity in mm²/s", "per cent of the conductivity at 300 K", "their mean participation ratio at Γ", "per cent of the infrared intensity at Γ, by the Born charges of every cell"], "by_wavenumber_per_cm": {"0 to 100": [7.9, 0.735, 19.7, 0.3, 1.5], "100 to 200": [20.5, 0.497, 33.6, 0.35, 6.7], "200 to 300": [18.8, 0.342, 19.8, 0.42, 19.2], "300 to 400": [16.2, 0.244, 10.8, 0.32, 27.7], "400 to 500": [13.6, 0.268, 8.7, 0.32, 17.0], "500 to 600": [10.4, 0.27, 5.6, 0.32, 7.4], "600 to 700": [3.7, 0.188, 1.2, 0.16, 1.9], "700 to 800": [0.4, 0.022, 0.0, 0.03, 0.8], "800 to 900": [3.5, 0.037, 0.1, 0.06, 5.4], "900 to 1000": [4.0, 0.113, 0.3, 0.07, 10.4], "1000 to 1100": [0.8, 0.122, 0.1, 0.05, 2.2]}}, "dielectric_response": {"method": "Perturbation theory in r²SCAN+rVV10 by our DFT code, on a shifted 2×2×2 mesh, with the ions' part from the harmonic modes at Γ. One soft mode can dominate that part in a cell, so these are medians over every cell.", "known_error": "These weren't themselves checked against measurements. In 356 oxide cells both constants were a median 2% above those of a method in VASP, whose static constant erred by about 25% against measured oxides. That one was 1.6 to 1.8 times too high for five of nine films with much La or Zr, and only 0.4 to 0.6 of the four highest measured constants, those of Nb₂O₅, SrTa₂O₆, LaLuO₃ and a bismuth borate.", "electronic_dielectric_constant": 3.65, "static_dielectric_constant": 17.0, "mean_born_charges_e": {"O": -2.27, "Si": 3.15, "Y": 3.68}}, "notes_on_the_results": {"remarks": ["2 of the 6 melts showed Bragg peaks at first, and ended amorphous only when cooled again, faster."]}, "run_times": ["r²SCAN+rVV10 relaxation, perturbation theory with a field and Allen–Feldman sums in our DFT code, 6 runs (98 to 101 atoms): 413 to 611 s each on 16 vCPUs (AMD EPYC)."]}